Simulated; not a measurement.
{"property": "formation energy and charge levels of a defect in a 2D semiconductor or insulator", "host": "monolayer h-BN (honeycomb)", "formula": "BN", "defect": "W on a site of B", "symbol": "W_B", "series": ["Atoms on a site of B, in monolayer h-BN, with what is put in changing", "Monolayers with W on the site of a cation, with the host changing"], "method": "Plane-wave PAW DFT in our DFT code, on a free-standing monolayer that repeats only in its plane, with no symmetry and no vibrations. r²SCAN+rVV10 made 66 rough relaxations in a cell of 50 sites at one k-point, from different sites, remade bonds, random moves and net spins, and from the lowest neutral shapes among 120 relaxations in the learned potential PET-MAD and in another. r²SCAN+rVV10 relaxed the lowest few at each charge in the main cell of 162 sites at Γ, and HSE06, which has no dispersion here, relaxed the lowest few of those, and each charge's shape at the next. r²SCAN+rVV10 also tried HSE06's lowest. rev-vdW-DF2 relaxed only r²SCAN+rVV10's lowest, or failing that HSE06's. Each of these three functionals has its own lattice, which is held. Forces were brought under 0.025 eV/Å. The charges from −2 to +2 were tried. The screened hybrid is a single point on HSE06's structure. It is r²SCAN with a share of exact exchange that follows the sheet's calculated screening, from 18% at short range to 100% at long range. Spin–orbit coupling is only in the values that name it, which are single points with any moment along the normal. Each listed charge's lowest state in the main cell was tested by our DFT code's search for lower electronic states. A charged cell is corrected to a lone defect by our own form of the dielectric-slab correction (after Komsa and others, Phys. Rev. X 4, 031044), with r²SCAN+rVV10's static polarisabilities and the far atoms' potentials.", "lab_check_and_known_error": "This kind missed its lab check for levels, sites and ionisation energies, and passed it for the type of doping. The levels were measured by tunnelling in Mo and W dichalcogenides on substrates, while these sheets are free, and are themselves uncertain by 0.1 to 0.35 eV. With spin–orbit shifts added, HSE06's one-electron levels missed 21 measured depths by 0.30 eV on average (14% of the gap, against a mark of 10%), mostly by being shallower, and ordered 87% of clearly different pairs rightly. Its charge transition levels missed 12 by 0.29 eV (15%), the screened hybrid's by 0.27 (14%), and both ordered only 55% rightly. HSE06 had the measured type of doping in 24 of 26 cases, and the site, shape or spin in 10 of 14, some of them measured on thicker crystals, and two hosts' ionisation energies missed by 3% on average. Before doubtful measurements were set aside those were 25 of 29, 10 of 15 and, for three hosts, 6%. No formation energy was checked against a measurement. In r²SCAN+rVV10, and mostly in Mo and W dichalcogenides, a cell about twice as large moved formation energies and levels by 0.02 eV on average (under 1% of the mean energy or gap), though a shallow carrier's can move by 0.2. In that functional VASP repeated 49 formation energies to 0.02 eV on average (0.7% of their mean size), and 99 levels to under 0.01 eV (0.3% of the gap). In 59 cases from across this kind, a search with three times the starts found an HSE06 state that was over 0.1 eV lower (4% of a typical gap) at 10 of 195 charges, by up to 0.85 eV, though at none in a Mo or W dichalcogenide.", "definitions": "A defect counts as named while its guests stay near their sites and no other atom leaves its own by most of a bond. Other defects of the same atoms, such as swaps, weren't searched in full. Charge transition levels are thermodynamic, between the lowest shapes and spins found at each charge, and include the weakly screened energy of charging a sheet in vacuum. Of the band gaps, only the screened hybrid's and G₀W₀'s have that energy too, so a level just beyond another method's edge (a negative depth) can be inside a free sheet's gap. The screened hybrid's depths can be a few tenths of an eV too large, as its gap is mostly wider than G₀W₀'s and lacks spin–orbit coupling. A substrate or a dielectric would narrow the gap, and make donors and acceptors shallower. A carrier spreads over the cell if its mean weight on the outer half of the atoms is over 60% of that on all. A charge that is only such a carrier isn't counted, and a method that doesn't hold a charge has no value for its levels. A defect that is positive at mid-gap acts as a donor, and one that is negative as an acceptor, while a neutral one may still be a deep trap. There two charges are given where a level lies within 0.1 eV, and a neutral defect's spread carrier counts as given up. The screening length is 2π times the in-plane polarisability. One-electron levels are Kohn–Sham eigenvalues above that method's valence band, aligned by the far atoms with no charge correction. They're among the ten bands on either side of the last filled one, less those that spread over the cell. Without spin or spin–orbit coupling each holds two electrons. HSE06's solid reservoirs have r²SCAN+rVV10's cells, which are scaled to its own minimum unless they hold layers, chains or molecules. In a limit that is rich in one of the host's elements, the monolayer sets the other's, and no further compound is considered. A method in which the monolayer is unstable against its elements has no such limits. Heights count from the bent sheet, and nearest atoms are in Å from the defect's middle, with z along the normal. Moments are Hirshfeld's. A small v is a vacancy.", "notes": ["The bottom of this sheet's conduction band is a weakly bound state near the vacuum level, so depths from it are less sure.", "W_B(+2) bends or strains the whole cell, so its energy depends on the cell's size.", "W_B(+1) bends or strains the whole cell, so its energy depends on the cell's size.", "W_B(-1) bends or strains the whole cell, so its energy depends on the cell's size.", "At the charge -2, HSE06 didn't hold a further electron at the defect."], "host_values": {"lattice_constants_Å": {"HSE06": [2.495], "r²SCAN+rVV10": [2.499], "rev-vdW-DF2": [2.509]}, "bonds_in_HSE06_Å": {"B–N": [1.44]}, "band_gap_eV": {"HSE06": 5.67, "screened hybrid": 7.72, "r²SCAN+rVV10": 5.21, "rev-vdW-DF2": 4.36, "r²SCAN+rVV10 with spin–orbit coupling": 5.21, "G₀W₀ from r²SCAN, on HSE06's structure": 7.34}, "valence_band_from_the_vacuum_eV": {"HSE06": -6.57, "screened hybrid": -7.85, "r²SCAN+rVV10": -6.04, "rev-vdW-DF2": -5.97, "r²SCAN+rVV10 with spin–orbit coupling": -6.04}, "static_screening_length_in_r²SCAN+rVV10_Å": 8.6, "formation_energy_eV_per_formula_unit": {"HSE06": -2.67, "r²SCAN+rVV10": -2.69, "rev-vdW-DF2": -2.55}}, "formation_energy_when_neutral_eV": {"caution": "Some of these results are doubtful; see the notes after them.", "from bcc W and α-B": {"HSE06": 7.85, "r²SCAN+rVV10": 7.91, "rev-vdW-DF2": 7.97}, "on the two limits": "They are lower bounds, since a guest's own compounds with the host's elements may form first, which can raise them by several eV.", "B-rich, with W from bcc W": {"HSE06": 7.85, "r²SCAN+rVV10": 7.91, "rev-vdW-DF2": 7.97}, "N-rich, with W from bcc W": {"HSE06": 5.18, "r²SCAN+rVV10": 5.22, "rev-vdW-DF2": 5.42}, "notes_on_the_results": {"caution": ["The defect bends or strains the whole cell, so its energies depend on the cell's size, and a substrate would change them."]}}, "charge_with_the_Fermi_level_at_mid_gap": {"HSE06": "0", "screened hybrid": "0", "r²SCAN+rVV10": "0", "rev-vdW-DF2": "0"}, "charges_stable_within_the_gap": {"HSE06": [1, 0, -1], "screened hybrid": [1, 0, -1]}, "charge_transition_levels": [{"transition": "(+2/+1)", "from_the_vacuum_eV": {"HSE06": -7.77, "screened hybrid": -7.96, "r²SCAN+rVV10": -7.55, "rev-vdW-DF2": -7.43, "r²SCAN+rVV10 with spin–orbit coupling": -7.55}, "above_the_valence_band_eV": {"HSE06": -1.2, "screened hybrid": -0.12, "r²SCAN+rVV10": -1.51, "rev-vdW-DF2": -1.46, "r²SCAN+rVV10 with spin–orbit coupling": -1.51}, "below_the_conduction_band_eV": {"HSE06": 6.87, "screened hybrid": 7.84, "r²SCAN+rVV10": 6.71, "rev-vdW-DF2": 5.82, "r²SCAN+rVV10 with spin–orbit coupling": 6.72}}, {"transition": "(+1/0)", "from_the_vacuum_eV": {"HSE06": -5.2, "screened hybrid": -5.34, "r²SCAN+rVV10": -5.09, "rev-vdW-DF2": -5.09, "r²SCAN+rVV10 with spin–orbit coupling": -5.08}, "above_the_valence_band_eV": {"HSE06": 1.37, "screened hybrid": 2.51, "r²SCAN+rVV10": 0.95, "rev-vdW-DF2": 0.88, "r²SCAN+rVV10 with spin–orbit coupling": 0.96}, "below_the_conduction_band_eV": {"HSE06": 4.3, "screened hybrid": 5.21, "r²SCAN+rVV10": 4.25, "rev-vdW-DF2": 3.48, "r²SCAN+rVV10 with spin–orbit coupling": 4.24}}, {"transition": "(0/-1)", "from_the_vacuum_eV": {"HSE06": -1.46, "screened hybrid": -1.56, "r²SCAN+rVV10": -1.47, "rev-vdW-DF2": -1.67, "r²SCAN+rVV10 with spin–orbit coupling": -1.46}, "above_the_valence_band_eV": {"HSE06": 5.11, "screened hybrid": 6.29, "r²SCAN+rVV10": 4.57, "rev-vdW-DF2": 4.31, "r²SCAN+rVV10 with spin–orbit coupling": 4.59}, "below_the_conduction_band_eV": {"HSE06": 0.56, "screened hybrid": 1.43, "r²SCAN+rVV10": 0.64, "rev-vdW-DF2": 0.06, "r²SCAN+rVV10 with spin–orbit coupling": 0.62}}], "agreement_of_the_methods": "HSE06, r²SCAN+rVV10 and rev-vdW-DF2 agree on the sign of the formation energy from the elements, and span 0.12 eV, or 2% of the largest. HSE06, screened hybrid, r²SCAN+rVV10 and rev-vdW-DF2 agree on its charge at mid-gap. From the vacuum, the 4 functionals' (+2/+1) levels span 0.53 eV, or 9% of HSE06's gap. From the vacuum, the 4 functionals' (+1/0) levels span 0.25 eV, or 4% of HSE06's gap. From the vacuum, the 4 functionals' (0/-1) levels span 0.21 eV, or 4% of HSE06's gap.", "states": [{"charge": 2, "method": "HSE06", "net_spin_μB": 1, "structure": "One W lies 0.97 Å along the normal from a site of B, with 3 N at 1.81 Å and 6 B at 2.84 Å. The sheet bends by 1.0 Å across the cell.", "largest_moments_μB": ["W 0.90"], "Bader_charges_e": ["W +2.17"], "one_electron_levels_in_the_gap_eV": {"HSE06": ["1.05 (×2): up, empty, 54% on W, 32% on N, 14% on B", "3.02 (×2): up, empty, 51% on W, 36% on N, 13% on B", "3.84: up, empty, 50% on W, 32% on N, 18% on B", "4.69: up, empty, 73% on B, 27% on N", "4.98 (×2): up, empty, 68% on B, 29% on N", "5.44: up, empty, 58% on B, 38% on N", "5.49: up, empty, 62% on B, 34% on N", "1.38 (×3): down, empty, 62% on W, 27% on N, 11% on B", "3.31 (×2): down, empty, 50% on W, 36% on N, 14% on B", "4.35: down, empty, 39% on W, 36% on N, 25% on B", "4.70: down, empty, 73% on B, 27% on N", "5.01 (×2): down, empty, 67% on B, 29% on N", "5.46: down, empty, 73% on B, 26% on N"], "r²SCAN+rVV10 with spin–orbit coupling": ["0.31 (×2): empty", "0.60: empty", "0.75: empty", "0.95: empty", "2.24: empty", "2.50 (×2): empty", "2.81: empty", "3.24: empty", "3.73: empty", "4.01 (×2): empty", "4.28 (×2): empty", "4.31 (×2): empty", "4.74 (×2): empty", "4.88: empty"]}, "charge_correction_eV": 3.64, "nearest_atoms": ["W 0.00 0.00 1.90", "N 0.00 1.66 1.19", "N 1.43 -0.83 1.19", "N -1.44 -0.83 1.18", "B -2.62 0.01 0.80", "B -1.30 -2.28 0.80", "B 1.30 -2.28 0.81", "B -1.32 2.27 0.81", "B 2.63 0.01 0.81", "B 1.32 2.27 0.82", "N -2.51 1.45 0.75", "N 0.00 -2.90 0.75", "N 2.51 1.45 0.76"]}, {"charge": 1, "method": "HSE06", "net_spin_μB": 2, "structure": "One W lies 1.11 Å along the normal from a site of B, with 3 N at 1.86 Å and 6 B at 2.86 (×3) and 2.87 (×3) Å. The sheet bends by 0.9 Å across the cell.", "largest_moments_μB": ["W 1.68", "N 0.06", "N 0.05"], "Bader_charges_e": ["W +1.89"], "one_electron_levels_in_the_gap_eV": {"HSE06": ["0.17: up, filled, 68% on W, 27% on N", "0.58: up, filled, 53% on W, 35% on N, 12% on B", "2.23: up, empty, 59% on W, 27% on N, 14% on B", "3.99: up, empty, 54% on W, 33% on N, 13% on B", "4.04: up, empty, 53% on W, 32% on N, 14% on B", "4.30: up, empty, 51% on W, 31% on N, 18% on B", "5.43: up, empty, 75% on B, 25% on N", "2.90: down, empty, 61% on W, 24% on N, 15% on B", "3.21: down, empty, 77% on W, 17% on N, 6% on B", "3.53: down, empty, 62% on W, 22% on N, 16% on B", "4.49: down, empty, 50% on W, 32% on N, 18% on B", "4.56: down, empty, 51% on W, 33% on N, 16% on B", "5.00: down, empty, 37% on W, 35% on N, 28% on B", "5.49: down, empty, 75% on B, 24% on N"], "r²SCAN+rVV10 with spin–orbit coupling": ["0.17: filled", "0.71: filled", "1.34: empty", "2.02: empty", "2.51: empty", "2.69: empty", "3.18: empty", "3.42: empty", "3.53: empty", "3.69: empty", "3.91: empty", "4.30: empty", "4.68: empty", "4.75: empty", "4.94 (×2): empty", "4.98: empty", "5.04: empty", "5.12 (×2): empty"]}, "charge_correction_eV": 0.92, "nearest_atoms": ["W 0.00 0.00 2.00", "N 0.00 1.70 1.27", "N 1.41 -0.83 1.10", "N -1.40 -0.83 1.09", "B -2.56 0.00 0.75", "B 2.56 0.00 0.75", "B -1.30 -2.25 0.77", "B 1.30 -2.25 0.77", "B 1.29 2.27 0.83", "B -1.29 2.27 0.84", "N 2.49 1.46 0.73", "N -2.49 1.46 0.74", "N 0.00 -2.90 0.73"]}, {"charge": 0, "method": "HSE06", "net_spin_μB": 3, "structure": "One W lies 1.26 Å along the normal from a site of B, with 3 N at 1.93 Å and 6 B at 2.91 Å. The sheet bends by 1.0 Å across the cell.", "largest_moments_μB": ["W 2.54", "N 0.06", "N 0.06", "N 0.06"], "Bader_charges_e": ["W +1.52"], "one_electron_levels_in_the_gap_eV": {"HSE06": ["1.82: up, filled, 78% on W, 18% on N", "1.92 (×2): up, filled, 62% on W, 27% on N, 12% on B", "4.85: up, empty, 52% on W, 29% on N, 19% on B", "5.13 (×2): up, empty, 54% on W, 30% on N, 16% on B", "4.98: down, empty, 74% on W, 18% on N, 8% on B", "5.30 (×2): down, empty, 59% on W, 20% on B, 20% on N"], "r²SCAN+rVV10 with spin–orbit coupling": ["1.75: filled", "1.92: filled", "2.10: filled", "4.08 (×2): empty", "4.18: empty", "4.49: empty", "4.55 (×2): empty", "4.97: empty", "5.00: empty", "5.16: empty"]}, "nearest_atoms": ["W 0.00 0.00 2.18", "N 0.00 1.66 1.19", "N 1.43 -0.83 1.18", "N -1.43 -0.83 1.19", "B 1.30 -2.21 0.80", "B -1.30 -2.21 0.80", "B 2.56 -0.02 0.81", "B -2.56 -0.02 0.81", "B -1.26 2.23 0.81", "B 1.26 2.23 0.80", "N 0.00 -2.89 0.74", "N 2.50 1.45 0.75", "N -2.50 1.45 0.76"]}, {"charge": -1, "method": "HSE06", "net_spin_μB": 4, "structure": "One W lies 1.49 Å along the normal from a site of B, with 3 N at 2.03 Å. The sheet bends by 0.9 Å across the cell.", "largest_moments_μB": ["W 3.36", "N 0.08", "N 0.08", "N 0.08"], "Bader_charges_e": ["W +0.98"], "one_electron_levels_in_the_gap_eV": {"HSE06": ["0.38 (×2): up, filled, 78% on N, 13% on B, 9% on W", "2.80 (×2): up, filled, 70% on W, 21% on N, 9% on B", "3.12: up, filled, 80% on W, 16% on N, 5% on B", "4.09: up, filled, 62% on W, 25% on N, 13% on B", "0.17: down, filled, 85% on N, 11% on B", "0.61 (×2): down, filled, 82% on N, 15% on B"], "r²SCAN+rVV10 with spin–orbit coupling": ["0.17: filled", "0.42 (×2): filled", "0.62 (×2): filled", "2.69: filled", "2.99: filled", "3.03: filled", "3.80: filled", "4.74: empty", "4.97: empty"]}, "charge_correction_eV": 0.98, "nearest_atoms": ["W 0.00 0.00 2.28", "N 1.38 -0.80 1.03", "N 0.00 1.59 1.03", "N -1.38 -0.80 1.03", "B 1.28 -2.17 0.68", "B 2.51 -0.02 0.68", "B 1.24 2.19 0.68", "B -1.24 2.19 0.68", "B -2.52 -0.02 0.68", "B -1.28 -2.17 0.68", "N 2.50 1.44 0.65", "N -2.50 1.44 0.65", "N 0.00 -2.89 0.65"]}], "run_times": ["r²SCAN+rVV10 single point in our DFT code (50 atoms): 9 s on 4 vCPUs (AMD EPYC).", "r²SCAN+rVV10 rough relaxations of the search, up to eight in turn, in our DFT code, 17 runs (50 atoms): 31 to 8,283 s each on 4 vCPUs (AMD EPYC, Intel Xeon).", "relaxations with a learned potential, and not DFT (50 atoms): 15 s on one shared H100.", "relaxations with the learned potential PET-MAD, and not DFT (50 atoms): 99 s on 16 vCPUs (Intel Xeon).", "r²SCAN+rVV10 single point in our DFT code, 6 runs (162 atoms): 28 to 199 s each on 16 vCPUs (AMD EPYC, Intel Xeon).", "r²SCAN+rVV10 relaxation in our DFT code, 8 runs (162 atoms): 129 to 1,637 s each on 16 vCPUs (Intel Xeon).", "HSE06 single point in our DFT code (162 atoms): 16 s on one H200.", "HSE06 relaxation in our DFT code, 2 runs (162 atoms): 744 to 2,717 s each on 16 vCPUs (Intel Xeon).", "HSE06 relaxation in our DFT code, 3 runs (162 atoms): 16 to 18 s each on one H200.", "HSE06 search for a lower electronic state in our DFT code, 4 runs (162 atoms): 678 to 3,486 s each on 16 vCPUs (AMD EPYC 9755, AMD EPYC 9R45, Intel Xeon 6975P-C).", "r²SCAN+rVV10 search for a lower electronic state in our DFT code, 4 runs (162 atoms): 189 to 321 s each on 16 vCPUs (AMD EPYC 9755, Intel Xeon).", "screened hybrid single point in our DFT code (162 atoms): 33 s on one H200.", "screened hybrid single point with a search for a lower electronic state in our DFT code, 4 runs (162 atoms): 2,489 to 4,915 s each on 32 vCPUs (Intel Xeon).", "rev-vdW-DF2 single point in our DFT code (162 atoms): 27 s on 16 vCPUs (AMD EPYC).", "rev-vdW-DF2 relaxation with a search for a lower electronic state in our DFT code, 4 runs (162 atoms): 302 to 606 s each on 16 vCPUs (AMD EPYC, Intel Xeon).", "r²SCAN+rVV10 spin–orbit single point in our DFT code (162 atoms): 14 s on one H200.", "r²SCAN+rVV10 spin–orbit single point with a search for a lower electronic state in our DFT code, 4 runs (162 atoms): 465 to 882 s each on 32 vCPUs (Intel Xeon)."]}